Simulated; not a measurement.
{"formula": "C14H10F2N2O2", "space_group": "P2_1/c", "property": "relaxed structure and formation energy", "method": {"name": "r²SCAN+rVV10", "program": "dft", "known_error": "On molecular and organic crystals with hydrogen in our tests, none with a Hubbard U, it put 14 formation energies 0.1 eV per atom below their measured enthalpies, and made volumes 5% too small, on average. Its competing phases and elements may have used any of our builds. Put on one zero, their energies agreed within 0.13 meV per atom in nine of ten, but about one magnetic run in fifty ended in another state."}, "notes": ["The hull is built from a list of measured and predicted phases of these elements, in the same method. Most of those were relaxed by a learned potential and then loosely by DFT, which in a few left the potential's cell as it was.", "The formation energy leaves out zero-point energy, which matters with so much hydrogen, and in our tests those of compounds rich in N–H bonds lay 0.06 to 0.19 eV per atom below their measured enthalpies.", "The cohesive energy is relative to free atoms, and not to free molecules.", "An organic compound can lie far above the hull and still keep, since its bonds change only over high barriers.", "The groups are judged by their atoms' distances, and leave out bonds to metals.", "A label such as C1 counts that element's sites, in the structure's order.", "The formation energy is relative to graphite, H₂ molecules, O₂ molecules, N₂ molecules and F₂ molecules.", "Our list of phases has no other structure of this formula, so none was compared.", "In a crystal of molecules, the gap in r²SCAN+rVV10 was typically 35 to 45% narrower than by G₀W₀ in our tests."], "values": {"formation_energy_eV_per_atom": -0.265, "energy_above_hull_meV_per_atom": 300, "cohesive_energy_eV_per_atom": 5.21, "band_gap_eV": 2.92, "gap_is_direct": true, "least_direct_gap_eV": 2.92, "density_g_per_cm3": 1.62, "volume_Å3_per_atom": 9.44, "magnetic_order": "none", "covalent_groups_of_non_metals_per_formula_unit": {"C14H10F2N2O2": 1}, "dimensions_of_bonding": 0, "is_polar": false, "nearest_neighbours_Å": {"H–N": 1.02, "C–H": 1.08, "C–O": 1.24, "C–F": 1.35, "C–C": 1.38}, "neighbours": {"C1": "3 C (1 at 1.39, 1 at 1.40 and 1 at 1.48 Å)", "C2, C3, C5 and C7": "1 H at 1.08 Å and 2 C at 1.38 to 1.40 Å (C–C–C 119 to 121°)", "C4": "1 O at 1.24 Å, 1 N at 1.35 Å and 1 C at 1.48 Å", "C6": "1 F at 1.35 Å and 2 C at 1.38 and 1.39 Å", "H1, H2, H4 and H5": "1 C at 1.08 Å", "H3": "1 N at 1.02 Å, facing 1 O at 1.90 Å (N–H···O 153°)", "O": "1 C at 1.24 Å", "N": "1 H at 1.02 Å, 1 C at 1.35 Å and 1 N at 1.37 Å (C–N–N 118°)", "F": "1 C at 1.35 Å"}, "lowest_mixture_of_other_formulas": [{"formula": "C", "share_of_atoms": 0.45}, {"formula": "NH4F", "space_group": "P-43m", "share_of_atoms": 0.2, "formation_energy_eV_per_atom": -0.962, "structure_is_from": "our own calculations"}, {"formula": "NH4HCO3", "space_group": "Pccn", "share_of_atoms": 0.167, "formation_energy_eV_per_atom": -0.965, "structure_is_from": "the Materials Project"}, {"formula": "NH4HF2", "space_group": "Pmna", "share_of_atoms": 0.133, "formation_energy_eV_per_atom": -1.183, "structure_is_from": "the Materials Project"}, {"formula": "H2O", "space_group": "R-3", "share_of_atoms": 0.05, "formation_energy_eV_per_atom": -1.067, "structure_is_from": "the Materials Project"}], "energy_above_that_mixture_meV_per_atom": 300}, "structure": {"cell": {"a": 4.739, "b": 6.78, "c": 17.661, "beta": 92.9}, "sites": [["C", "4e", 0.0336, 0.1305, 0.4039], ["C", "4e", 0.1012, 0.704, 0.8594], ["C", "4e", 0.1242, 0.1815, 0.6934], ["C", "4e", 0.1392, 0.2117, 0.9561], ["C", "4e", 0.1792, 0.5492, 0.9072], ["C", "4e", 0.1893, 0.6481, 0.1503], ["C", "4e", 0.2697, 0.4961, 0.1988], ["H", "4e", 0.1848, 0.1986, 0.2314], ["H", "4e", 0.2179, 0.6586, 0.3632], ["H", "4e", 0.2603, 0.5838, 0.5332], ["H", "4e", 0.3555, 0.5652, 0.9481], ["H", "4e", 0.4428, 0.5177, 0.2402], ["O", "4e", 0.3871, 0.2085, 0.9817], ["N", "4e", 0.0457, 0.571, 0.5254], ["F", "4e", 0.3282, 0.6786, 0.6588]], "relaxed_in": "r²SCAN+rVV10", "before_relaxation": {"source": "a measured one from the Crystallography Open Database", "space_group": "P2_1/c", "cell": {"a": 4.782, "b": 6.948, "c": 18.366, "beta": 93.86}, "sites": [["C", "4e", 0.0318, 0.1435, 0.4046], ["C", "4e", 0.0873, 0.6823, 0.8624], ["C", "4e", 0.1259, 0.1557, 0.6904], ["C", "4e", 0.1377, 0.2038, 0.9566], ["C", "4e", 0.1672, 0.5341, 0.909], ["C", "4e", 0.1813, 0.6637, 0.1495], ["C", "4e", 0.2618, 0.5178, 0.1967], ["H", "4e", 0.176, 0.249, 0.2233], ["H", "4e", 0.182, 0.702, 0.3662], ["H", "4e", 0.214, 0.575, 0.5334], ["H", "4e", 0.315, 0.55, 0.9431], ["H", "4e", 0.409, 0.54, 0.2307], ["O", "4e", 0.3821, 0.2016, 0.9815], ["N", "4e", 0.0449, 0.5691, 0.5252], ["F", "4e", 0.3149, 0.6648, 0.6583]]}}, "measured": ["Measured at an unlisted temperature: a = 4.782 Å, b = 6.948 Å, c = 18.366 Å and β = 93.86° (Zhu et al., Crystal Growth & Design, 2007; COD 4511350). The relaxed volume is 6.9% smaller. In the measured cell, the relaxed fractional coordinates put every atom but H within 0.19 Å of its measured place, and every H within 0.39 Å. A measured place of H is often rough, above all where it was found with X-rays, which hardly see H and put it too near the atom that it is bonded to."], "notes_on_the_results": {"notes": ["DFT reaches this structure both by itself and after a learned potential has taken the relaxation's first steps. No distortion of lower symmetry was looked for, except any that an order of spins or orbitals brings, so the crystal may be unstable against one.", "Its volume ends 7% smaller than in the measured structure from which it began. The calculation leaves out thermal and zero-point expansion.", "The strongest bonds, judged by their lengths, form separate C₁₄H₁₀O₂N₂F₂ groups, and the shortest contact between those is H–O at 1.90 Å. Between atoms other than H it is O–N at 2.85 Å.", "The NH₄F in the mixture lies 11 meV per atom below a measured form, which is in space group P6_3mc (COD 2107259).", "No moments survive from a start with parallel spins.", "The band gap is direct, at the zone-boundary point k = (0.5, 0, 0). Here k is in the reciprocal axes of the conventional cell."]}, "run_times": {"relaxation_and_ground_state": ["The learned potential PET-MAD, first guess at the structure, which DFT may not use (60 atoms): 28 s on 4 vCPUs (AMD EPYC).", "r²SCAN+rVV10 single point, 2 runs (60 atoms, 16 k-points, spin-polarised): 8 to 20 s each on 16 vCPUs.", "r²SCAN+rVV10 relaxation, 5 runs (60 atoms): from 18 s (16 k-points, 2 steps) to 44 s (72 k-points, 2 steps) on 16 vCPUs, summing to 2.2 min.", "r²SCAN+rVV10 single point with band energies, 2 runs (60 atoms, 16 k-points): 26 s (bands at 33 k-points) and 32 s (bands at 52 k-points) on 16 vCPUs (Intel Xeon).", "Together these used 60 vCPU-minutes."]}}